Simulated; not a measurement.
{"material": "Ni(001) on Ni₂Si(210) (Co₂Si structure)", "family": "metal films on ceramics with which they would react", "design": {"metal": "Ni(001)", "substrate": "Ni2Si(210)"}, "interface": "Ni(001) on Ni₂Si(210) (Co₂Si structure)", "metal_structure": "fcc", "model": "A clean film on a clean face, at 0 K. It is strained to a common cell with at least six of its atoms to a layer, and never to a smaller one or a multiple of that, even where the two lattices match, so it usually meets the face at many different sites. The work of adhesion is the work to part them, or twice the metal's surface energy if that is less. The contact angle follows from it by the Young–Dupré equation.", "method": "r²SCAN+rVV10 with PAW at 450 eV, in the DFT code. The learned potential PET-MAD searched for the face's reconstruction and the film's placing, and DFT relaxed the lowest that it found, with the ceramic's lower half held and the film's outer layers rigid. There is no dipole correction. Each material's crystal and surface energy, and an insulator's band edges, were calculated once beforehand, and aren't among this design's timed runs.", "check_against_measurements": {"summary": "This method failed its check. On 45 pairs that would react, changes in the work of adhesion were 1.3 J/m² from those of liquid drops, mostly read at second hand, where 0.45 was allowed and predicting none gives 0.94. Under half of the large changes had the right sign. The drops' works were divided by 0.78, for temperature. A real drop lies on the products of its reaction, while this film lies on the unreacted crystal. The angle was not scored, and the height and any barrier are unchecked.", "properties": {}}, "warnings": ["The pair was screened for reactions by a potential with no spin, which can miss this metal's."], "work_of_adhesion_J_per_m2": 4.17, "work_to_part_J_per_m2": 4.17, "work_to_part_before_sides_relax_J_per_m2": 4.53, "work_to_part_by_PET_MAD_J_per_m2": 3.83, "given_back_as_sides_relax_J_per_m2": {"film": 0.15, "ceramic": 0.21}, "contact_angle_degrees": 65, "metal_surface_energy_J_per_m2": 2.91, "ceramic_surface_energy_mean_of_both_faces_J_per_m2": 2.19, "first_layer_above_highest_ceramic_atom_angstrom": 1.46, "first_layer_to_nearest_ceramic_atom": {"Ni–Si": {"least_angstrom": 2.11, "mean_angstrom": 2.46, "film_atoms": 20, "film_atoms_near_the_least": 15, "near_means_within_angstrom": 0.35}, "Ni–Ni": {"least_angstrom": 2.26, "mean_angstrom": 2.44, "film_atoms": 20, "film_atoms_near_the_least": 19, "near_means_within_angstrom": 0.35}}, "in_the_top_angstrom_of_a_cell_of_the_bare_face": "4 Si and 8 Ni", "area_angstrom2": 124.1, "film_principal_strains": [0.0234, 0.0092], "angle_as_laid_between_film_shortest_in_plane_bond_and_face_shortest_repeat_degrees": 45.4, "k_mesh": [4, 2, 1], "crystals": ["Ni₂Si is indexed in Pnma, with a = 4.908 Å, b = 3.693 Å, c = 6.997 Å, as DFT relaxed it. It started from the Crystallography Open Database's entry 2310985, which PET-MAD relaxed first."], "structure_relaxed_by_PET_MAD": {"cell_angstrom": [[0.0, 6.997, 0.0], [-17.737, 0.0, 0.0], [0.0, 0.0, 26.739]], "elements": ["Si", "Si", "Si", "Si", "Ni", "Ni", "Ni", "Ni", "Ni", "Ni", "Ni", "Ni", "Ni", "Ni", "Ni", "Ni", "Ni", "Ni", "Ni", "Ni", "Si", "Si", "Si", "Si", "Si", "Si", "Si", "Si", "Ni", "Ni", "Ni", "Ni", "Ni", "Ni", "Ni", "Ni", "Ni", "Ni", "Ni", "Ni", "Ni", "Ni", "Ni", "Ni", "Si", "Si", "Si", "Si", "Si", "Si", "Si", "Si", "Ni", "Ni", "Ni", "Ni", "Ni", "Ni", "Ni", "Ni", "Ni", "Ni", "Ni", "Ni", "Ni", "Ni", "Ni", "Ni", "Si", "Si", "Si", "Si", "Si", "Si", "Si", "Si", "Ni", "Ni", "Ni", "Ni", "Ni", "Ni", "Ni", "Ni", "Ni", "Ni", "Ni", "Ni", "Ni", "Ni", "Ni", "Ni", "Si", "Si", "Si", "Si", "Si", "Si", "Si", "Si", "Ni", "Ni", "Ni", "Ni", "Ni", "Ni", "Ni", "Ni", "Ni", "Ni", "Ni", "Ni", "Ni", "Ni", "Ni", "Ni", "Si", "Si", "Si", "Si", "Ni", "Ni", "Ni", "Ni", "Ni", "Ni", "Ni", "Ni", "Ni", "Ni", "Ni", "Ni", "Ni", "Ni", "Ni", "Ni", "Ni", "Ni", "Ni", "Ni", "Ni", "Ni", "Ni", "Ni", "Ni", "Ni", "Ni", "Ni", "Ni", "Ni", "Ni", "Ni", "Ni", "Ni", "Ni", "Ni", "Ni", "Ni", "Ni", "Ni", "Ni", "Ni", "Ni", "Ni", "Ni", "Ni", "Ni", "Ni", "Ni", "Ni", "Ni", "Ni", "Ni", "Ni", "Ni", "Ni", "Ni", "Ni", "Ni", "Ni", "Ni", "Ni", "Ni", "Ni", "Ni", "Ni", "Ni", "Ni", "Ni", "Ni", "Ni", "Ni", "Ni", "Ni", "Ni", "Ni", "Ni", "Ni", "Ni", "Ni"], "positions_angstrom": [[-1.596, 4.337, 5.5], [-10.465, 4.337, 5.5], [-6.028, 6.163, 5.505], [-14.896, 6.163, 5.505], [-3.772, 5.594, 5.677], [-12.64, 5.594, 5.677], [-8.207, 4.902, 5.678], [-17.076, 4.902, 5.678], [-5.788, 3.937, 5.796], [-14.657, 3.937, 5.796], [-1.353, 6.564, 5.795], [-10.222, 6.564, 5.795], [-3.391, 3.1, 6.119], [-12.26, 3.1, 6.119], [-7.825, 0.4, 6.119], [-16.694, 0.4, 6.119], [-5.504, 1.392, 6.186], [-14.372, 1.392, 6.186], [-1.068, 2.112, 6.185], [-9.936, 2.112, 6.185], [-3.207, 0.841, 6.126], [-12.076, 0.841, 6.126], [-7.64, 2.659, 6.125], [-16.509, 2.659, 6.125], [-4.586, 4.32, 7.607], [-13.454, 4.32, 7.607], [-0.152, 6.175, 7.606], [-9.021, 6.175, 7.606], [-2.364, 4.958, 7.647], [-11.232, 4.958, 7.647], [-6.799, 5.538, 7.648], [-15.668, 5.538, 7.648], [-0.03, 3.887, 7.784], [-8.898, 3.887, 7.784], [-4.464, 6.609, 7.783], [-13.333, 6.609, 7.783], [-6.468, 3.054, 8.124], [-15.336, 3.054, 8.124], [-2.033, 0.445, 8.124], [-10.902, 0.445, 8.124], [-8.604, 1.446, 8.273], [-17.473, 1.446, 8.273], [-4.169, 2.053, 8.274], [-13.038, 2.053, 8.274], [-6.369, 0.784, 8.234], [-15.237, 0.784, 8.234], [-1.935, 2.716, 8.233], [-10.803, 2.716, 8.233], [-7.666, 4.295, 9.642], [-16.535, 4.295, 9.642], [-3.232, 6.2, 9.642], [-12.101, 6.2, 9.642], [-5.446, 4.945, 9.647], [-14.315, 4.945, 9.647], [-1.012, 5.55, 9.647], [-9.88, 5.55, 9.647], [-3.131, 3.918, 9.795], [-12.0, 3.918, 9.795], [-7.565, 6.577, 9.795], [-16.434, 6.577, 9.795], [-0.676, 3.074, 10.171], [-9.563, 3.076, 10.16], [-5.124, 0.419, 10.15], [-13.99, 0.438, 10.195], [-2.828, 1.481, 10.296], [-11.683, 1.462, 10.308], [-7.234, 2.039, 10.286], [-16.104, 2.022, 10.307], [-0.63, 0.779, 10.269], [-9.474, 0.782, 10.317], [-5.019, 2.724, 10.341], [-13.913, 2.717, 10.286], [-6.307, 6.166, 11.712], [-15.21, 6.257, 11.729], [-1.877, 4.232, 11.729], [-10.736, 4.331, 11.774], [-4.056, 5.418, 11.587], [-12.968, 5.637, 11.773], [-8.483, 4.955, 11.625], [-17.395, 4.997, 11.742], [-6.137, 3.923, 11.96], [-15.12, 3.961, 11.795], [-1.784, 6.527, 11.826], [-10.623, 6.579, 11.946], [-3.816, 3.032, 12.338], [-12.679, 3.193, 12.126], [-8.218, 0.341, 12.193], [-17.152, 0.439, 12.151], [-1.561, 2.003, 12.35], [-10.345, 2.084, 12.308], [-5.925, 1.421, 12.301], [-14.84, 1.484, 12.459], [-3.718, 0.7, 12.261], [-12.599, 0.896, 12.351], [-8.054, 2.678, 12.313], [-17.093, 2.71, 12.275], [-0.559, 6.185, 13.864], [-9.513, 6.218, 14.12], [-4.913, 4.151, 14.177], [-13.991, 4.553, 13.762], [-7.233, 5.369, 13.758], [-16.006, 5.89, 13.836], [-2.808, 4.99, 13.657], [-11.626, 4.955, 13.931], [-0.563, 3.927, 13.868], [-9.19, 3.982, 13.744], [-4.919, 6.333, 13.653], [-13.593, 6.752, 14.126], [-6.778, 2.89, 14.234], [-15.92, 3.321, 14.06], [-2.502, 0.353, 14.136], [-11.304, 0.632, 14.153], [-4.583, 1.659, 14.354], [-13.29, 2.472, 14.32], [-0.179, 1.476, 14.254], [-8.836, 1.465, 14.231], [-2.512, 2.786, 14.48], [-10.828, 2.784, 14.492], [-6.736, 0.496, 14.311], [-15.339, 1.185, 14.698], [-13.474, 4.749, 15.971], [-13.468, 8.16, 16.228], [-15.239, 6.434, 16.096], [-17.029, 4.763, 15.906], [-15.169, 9.985, 16.211], [-16.938, 8.261, 16.293], [-18.768, 6.588, 16.048], [-20.512, 4.766, 16.023], [-18.711, 9.974, 16.112], [-20.582, 8.343, 16.213], [-22.298, 6.589, 16.019], [-24.087, 4.796, 15.963], [-22.313, 10.121, 16.189], [-24.098, 8.382, 16.233], [-25.894, 6.582, 15.931], [-27.741, 4.764, 15.952], [-26.002, 10.048, 16.087], [-27.796, 8.28, 16.211], [-11.744, 6.454, 16.112], [-11.83, 10.008, 16.327], [-11.706, 4.798, 17.834], [-11.723, 8.218, 17.881], [-13.487, 6.45, 17.827], [-15.262, 4.773, 17.799], [-13.52, 10.042, 17.887], [-15.227, 8.23, 17.881], [-17.03, 6.46, 17.797], [-18.781, 4.791, 17.76], [-17.01, 10.076, 17.821], [-18.799, 8.27, 17.842], [-20.559, 6.505, 17.784], [-22.34, 4.84, 17.79], [-20.549, 10.074, 17.841], [-22.344, 8.272, 17.842], [-24.126, 6.513, 17.764], [-25.908, 4.818, 17.727], [-24.154, 10.115, 17.817], [-25.918, 8.273, 17.801], [-27.66, 6.485, 17.786], [-27.666, 10.063, 17.833], [-13.48, 4.778, 19.506], [-13.48, 8.276, 19.506], [-15.254, 6.527, 19.506], [-17.028, 4.778, 19.506], [-15.254, 10.025, 19.506], [-17.028, 8.276, 19.506], [-18.801, 6.527, 19.506], [-20.575, 4.778, 19.506], [-18.801, 10.025, 19.506], [-20.575, 8.276, 19.506], [-22.349, 6.527, 19.506], [-24.122, 4.778, 19.506], [-22.349, 10.025, 19.506], [-24.122, 8.276, 19.506], [-25.896, 6.527, 19.506], [-27.67, 4.778, 19.506], [-25.896, 10.025, 19.506], [-27.67, 8.276, 19.506], [-11.706, 6.527, 19.506], [-11.706, 10.025, 19.506], [-11.706, 4.778, 21.239], [-11.706, 8.276, 21.239], [-13.48, 6.527, 21.239], [-15.254, 4.778, 21.239], [-13.48, 10.025, 21.239], [-15.254, 8.276, 21.239], [-17.028, 6.527, 21.239], [-18.801, 4.778, 21.239], [-17.028, 10.025, 21.239], [-18.801, 8.276, 21.239], [-20.575, 6.527, 21.239], [-22.349, 4.778, 21.239], [-20.575, 10.025, 21.239], [-22.349, 8.276, 21.239], [-24.122, 6.527, 21.239], [-25.896, 4.778, 21.239], [-24.122, 10.025, 21.239], [-25.896, 8.276, 21.239], [-27.67, 6.527, 21.239], [-27.67, 10.025, 21.239]]}, "structure_relaxed_by_DFT": {"cell_angstrom": [[0.0, 6.997, 0.0], [-17.737, 0.0, 0.0], [0.0, 0.0, 26.739]], "elements": ["Si", "Si", "Si", "Si", "Ni", "Ni", "Ni", "Ni", "Ni", "Ni", "Ni", "Ni", "Ni", "Ni", "Ni", "Ni", "Ni", "Ni", "Ni", "Ni", "Si", "Si", "Si", "Si", "Si", "Si", "Si", "Si", "Ni", "Ni", "Ni", "Ni", "Ni", "Ni", "Ni", "Ni", "Ni", "Ni", "Ni", "Ni", "Ni", "Ni", "Ni", "Ni", "Si", "Si", "Si", "Si", "Si", "Si", "Si", "Si", "Ni", "Ni", "Ni", "Ni", "Ni", "Ni", "Ni", "Ni", "Ni", "Ni", "Ni", "Ni", "Ni", "Ni", "Ni", "Ni", "Si", "Si", "Si", "Si", "Si", "Si", "Si", "Si", "Ni", "Ni", "Ni", "Ni", "Ni", "Ni", "Ni", "Ni", "Ni", "Ni", "Ni", "Ni", "Ni", "Ni", "Ni", "Ni", "Si", "Si", "Si", "Si", "Si", "Si", "Si", "Si", "Ni", "Ni", "Ni", "Ni", "Ni", "Ni", "Ni", "Ni", "Ni", "Ni", "Ni", "Ni", "Ni", "Ni", "Ni", "Ni", "Si", "Si", "Si", "Si", "Ni", "Ni", "Ni", "Ni", "Ni", "Ni", "Ni", "Ni", "Ni", "Ni", "Ni", "Ni", "Ni", "Ni", "Ni", "Ni", "Ni", "Ni", "Ni", "Ni", "Ni", "Ni", "Ni", "Ni", "Ni", "Ni", "Ni", "Ni", "Ni", "Ni", "Ni", "Ni", "Ni", "Ni", "Ni", "Ni", "Ni", "Ni", "Ni", "Ni", "Ni", "Ni", "Ni", "Ni", "Ni", "Ni", "Ni", "Ni", "Ni", "Ni", "Ni", "Ni", "Ni", "Ni", "Ni", "Ni", "Ni", "Ni", "Ni", "Ni", "Ni", "Ni", "Ni", "Ni", "Ni", "Ni", "Ni", "Ni", "Ni", "Ni", "Ni", "Ni", "Ni", "Ni", "Ni", "Ni", "Ni", "Ni", "Ni", "Ni"], "positions_angstrom": [[-1.596, 4.337, 5.5], [-10.465, 4.337, 5.5], [-6.028, 6.163, 5.505], [-14.896, 6.163, 5.505], [-3.772, 5.594, 5.677], [-12.64, 5.594, 5.677], [-8.207, 4.902, 5.678], [-17.076, 4.902, 5.678], [-5.788, 3.937, 5.796], [-14.657, 3.937, 5.796], [-1.353, 6.564, 5.795], [-10.222, 6.564, 5.795], [-3.391, 3.1, 6.119], [-12.26, 3.1, 6.119], [-7.825, 0.4, 6.119], [-16.694, 0.4, 6.119], [-5.504, 1.392, 6.186], [-14.372, 1.392, 6.186], [-1.068, 2.112, 6.185], [-9.936, 2.112, 6.185], [-3.207, 0.841, 6.126], [-12.076, 0.841, 6.126], [-7.64, 2.659, 6.125], [-16.509, 2.659, 6.125], [-4.586, 4.32, 7.607], [-13.454, 4.32, 7.607], [-0.152, 6.175, 7.606], [-9.021, 6.175, 7.606], [-2.364, 4.958, 7.647], [-11.232, 4.958, 7.647], [-6.799, 5.538, 7.648], [-15.668, 5.538, 7.648], [-0.03, 3.887, 7.784], [-8.898, 3.887, 7.784], [-4.464, 6.609, 7.783], [-13.333, 6.609, 7.783], [-6.468, 3.054, 8.124], [-15.336, 3.054, 8.124], [-2.033, 0.445, 8.124], [-10.902, 0.445, 8.124], [-8.604, 1.446, 8.273], [-17.473, 1.446, 8.273], [-4.169, 2.053, 8.274], [-13.038, 2.053, 8.274], [-6.369, 0.784, 8.234], [-15.237, 0.784, 8.234], [-1.935, 2.716, 8.233], [-10.803, 2.716, 8.233], [-7.666, 4.295, 9.642], [-16.535, 4.295, 9.642], [-3.232, 6.2, 9.642], [-12.101, 6.2, 9.642], [-5.446, 4.945, 9.647], [-14.315, 4.945, 9.647], [-1.012, 5.55, 9.647], [-9.88, 5.55, 9.647], [-3.131, 3.918, 9.795], [-12.0, 3.918, 9.795], [-7.565, 6.577, 9.795], [-16.434, 6.577, 9.795], [-0.671, 3.069, 10.156], [-9.56, 3.074, 10.139], [-5.121, 0.418, 10.137], [-13.989, 0.439, 10.18], [-2.813, 1.45, 10.287], [-11.665, 1.435, 10.307], [-7.222, 2.063, 10.287], [-16.088, 2.047, 10.298], [-0.604, 0.786, 10.284], [-9.438, 0.792, 10.339], [-4.992, 2.709, 10.358], [-13.874, 2.701, 10.309], [-6.302, 6.15, 11.69], [-15.213, 6.225, 11.692], [-1.87, 4.249, 11.69], [-10.73, 4.345, 11.743], [-4.037, 5.466, 11.583], [-12.949, 5.673, 11.77], [-8.465, 4.91, 11.631], [-17.367, 4.964, 11.735], [-6.11, 3.923, 11.961], [-15.09, 3.936, 11.782], [-1.758, 6.532, 11.822], [-10.608, 6.583, 11.931], [-3.793, 3.053, 12.306], [-12.642, 3.206, 12.122], [-8.199, 0.314, 12.196], [-17.129, 0.435, 12.133], [-1.531, 2.029, 12.33], [-10.295, 2.102, 12.288], [-5.897, 1.396, 12.287], [-14.802, 1.44, 12.428], [-3.669, 0.732, 12.29], [-12.544, 0.923, 12.384], [-7.993, 2.646, 12.351], [-17.04, 2.69, 12.301], [-0.533, 6.18, 13.831], [-9.464, 6.191, 14.043], [-4.879, 4.144, 14.147], [-13.949, 4.565, 13.711], [-7.205, 5.377, 13.746], [-15.971, 5.912, 13.827], [-2.766, 4.969, 13.64], [-11.604, 4.937, 13.922], [-0.526, 3.922, 13.856], [-9.156, 3.953, 13.761], [-4.887, 6.329, 13.649], [-13.572, 6.761, 14.127], [-6.741, 2.897, 14.258], [-15.873, 3.35, 14.06], [-2.475, 0.325, 14.151], [-11.251, 0.599, 14.159], [-4.548, 1.668, 14.334], [-13.306, 2.472, 14.294], [-0.154, 1.46, 14.24], [-8.81, 1.444, 14.236], [-2.477, 2.765, 14.427], [-10.84, 2.771, 14.426], [-6.703, 0.492, 14.291], [-15.362, 1.179, 14.647], [-13.5, 4.756, 15.97], [-13.477, 8.18, 16.22], [-15.246, 6.469, 16.12], [-17.0, 4.758, 15.922], [-15.185, 9.966, 16.22], [-16.948, 8.269, 16.288], [-18.751, 6.572, 16.047], [-20.543, 4.771, 16.027], [-18.712, 9.989, 16.106], [-20.569, 8.352, 16.199], [-22.312, 6.62, 16.024], [-24.094, 4.788, 15.978], [-22.332, 10.107, 16.179], [-24.115, 8.383, 16.224], [-25.902, 6.582, 15.93], [-27.735, 4.777, 15.962], [-25.998, 10.042, 16.098], [-27.791, 8.294, 16.209], [-11.756, 6.459, 16.12], [-11.822, 10.017, 16.274], [-11.713, 4.79, 17.826], [-11.73, 8.236, 17.868], [-13.482, 6.459, 17.826], [-15.26, 4.772, 17.8], [-13.512, 10.042, 17.87], [-15.222, 8.238, 17.882], [-17.028, 6.472, 17.8], [-18.78, 4.791, 17.757], [-17.011, 10.07, 17.825], [-18.809, 8.276, 17.836], [-20.564, 6.516, 17.782], [-22.338, 4.844, 17.783], [-20.552, 10.075, 17.834], [-22.341, 8.279, 17.836], [-24.124, 6.521, 17.762], [-25.915, 4.817, 17.73], [-24.149, 10.114, 17.817], [-25.921, 8.28, 17.802], [-27.674, 6.497, 17.786], [-27.68, 10.062, 17.828], [-13.482, 4.782, 19.525], [-13.482, 8.28, 19.525], [-15.255, 6.531, 19.525], [-17.029, 4.782, 19.525], [-15.255, 10.03, 19.525], [-17.029, 8.28, 19.525], [-18.803, 6.531, 19.525], [-20.576, 4.782, 19.525], [-18.803, 10.03, 19.525], [-20.576, 8.28, 19.525], [-22.35, 6.531, 19.525], [-24.124, 4.782, 19.525], [-22.35, 10.03, 19.525], [-24.124, 8.28, 19.525], [-25.898, 6.531, 19.525], [-27.671, 4.782, 19.525], [-25.898, 10.03, 19.525], [-27.671, 8.28, 19.525], [-11.708, 6.531, 19.525], [-11.708, 10.03, 19.525], [-11.708, 4.782, 21.258], [-11.708, 8.28, 21.258], [-13.482, 6.531, 21.258], [-15.255, 4.782, 21.258], [-13.482, 10.03, 21.258], [-15.255, 8.28, 21.258], [-17.029, 6.531, 21.258], [-18.803, 4.782, 21.258], [-17.029, 10.03, 21.258], [-18.803, 8.28, 21.258], [-20.576, 6.531, 21.258], [-22.35, 4.782, 21.258], [-20.576, 10.03, 21.258], [-22.35, 8.28, 21.258], [-24.124, 6.531, 21.258], [-25.898, 4.782, 21.258], [-24.124, 10.03, 21.258], [-25.898, 8.28, 21.258], [-27.671, 6.531, 21.258], [-27.671, 10.03, 21.258]]}, "notes_on_the_results": {"warnings": ["By PET-MAD's energies of known phases, these two would react, by 0.08 eV an atom. This is their contact before any new phase has grown."]}, "run_times": ["search of a film's placings with PET-MAD (200 atoms): 131 s on 16 vCPUs (Intel Xeon).", "r²SCAN+rVV10 relaxation of a slab (200 atoms): 1,103 s on 60 vCPUs (Intel Xeon).", "r²SCAN+rVV10 relaxation of a slab, 4 runs (80 to 120 atoms): 281 to 2,349 s each on 16 vCPUs (Intel Xeon)."]}